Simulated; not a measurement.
{"formula": "Mg5RhIr2", "space_group": "Pbam", "property": "optical response and colour of a metal", "method": {"name": "r²SCAN", "program": "dft", "known_error": "In our tests on 21 metals, its reflectance near 633 nm missed the measured one by 4 percentage points in the median, but by 19 to 28 in copper, TiN and AuAl₂, and in an earlier test by 38 in VN."}, "notes": ["The spectrum is that of independent particles, without local fields or spin–orbit coupling. The free electrons' damping isn't calculated, but taken as 0.1 eV. The transitions between bands are smeared by 0.1 eV, and their lifetimes, which would smooth peaks and dips, are left out.", "A reflectance is a flat surface's at normal incidence, and the colour is that of its mirror reflection in daylight. They and ε are means over polarisations. The film is free-standing and has that mean ε, and the sunlight is AM1.5G. The sphere is far smaller than the wavelength, and a value for a range is a mean over photon energy.", "The lowest plasmon is taken as the first energy at which ε₁ rises through zero with an ε₂ under 2, or under 5 if that zero is sharp. The strongest peak of energy loss can lie far higher. Over 8 eV ε₁ often grazes zero, so the plasmon can be many eV wide, and another zero could have counted. Its energy hasn't been tested against measurement."], "structure": {"cell": {"a": 5.454, "b": 10.606, "c": 4.369}, "sites": [["Mg", "2a", 0, 0, 0], ["Mg", "4g", 0.1186, 0.2644, 0], ["Mg", "4h", 0.1662, 0.6076, 0.5], ["Rh", "2c", 0, 0.5, 0], ["Ir", "4h", 0.1614, 0.8652, 0.5]], "relaxed_in": "r²SCAN", "starting_structure": "a calculated one from the Alexandria database"}, "values": {"unscreened_plasma_energy_of_free_electrons_eV": 3.21, "least_unscreened_plasma_energy_over_polarisations_eV": 2.54, "polarisation_of_plasmon_and_onset": "along c", "lowest_plasmon_eV": 15.42, "interband_onset_eV": null, "reflectance_percent": {"450 nm": 52, "550 nm": 59, "633 nm": 61, "650 nm": 61}, "permittivity_at_633_nm": {"ε1": -7.3, "ε2": 19}, "interband_ε2": {"0.5 eV": 76, "0.75 eV": 71, "1 eV": 48, "1.25 eV": 39, "1.5 eV": 27, "2 eV": 19, "3 eV": 8.8, "5 eV": 5.4}, "plasmonic_quality_−ε1/ε2_at_633_nm": 0.38, "colour_CIELAB": {"L*": 82, "a*": -1, "b*": 7, "C*": 7}, "sunlight_absorbed_by_an_opaque_piece_percent": 37, "daylight_through_a_10_nm_film_percent": 27, "width_of_hyperbolic_range_eV": 0.0, "absorption_of_a_small_sphere_in_water_um2_per_um3": {"400 to 700 nm": 21, "700 to 1350 nm": 4.4}, "mean_interband_ε2_from_800_to_2500_nm": 51}, "ground_state": {"method": "r²SCAN", "program": "dft", "energy_above_hull_meV_per_atom": 53, "magnetic_order": "none"}, "notes_on_the_results": {"notes": ["The free electrons' plasma energy is 3.21 eV (2.9 along a, 2.5 along b and 4.0 along c). The plasmon is given for light polarised along c, where the crystal conducts best. That polarisation's ε₁ first rises through zero at 7.91 eV, but with an ε₂ of 2.7 that is too damped to count as a plasmon. With such a loss a zero counts only if its width is under a fifth of its energy, and this one's width is 3.83 eV. The lowest zero that is sharp, or has little loss, is the plasmon at 15.42 eV.", "For light polarised along c, the ε₂ of the transitions between bands is already over 1 at 0.3 eV, the lowest energy that is looked at, so no onset is given. A clear window, in which it stays under 1 just above the plasmon, is looked for only where the plasmon lies under 5 eV.", "At 633 nm, depending on the polarisation, it reflects 61% along a, 64% along b and 58% along c, a contrast of 6 points.", "The absorption of a small sphere of it in water has no strong, clear peak between 0.5 and 5 eV, but rises to 94 μm² per μm³ by 5 eV. The sphere's plasmon needs ε₁ near −3.5 and a small ε₂.", "From 0.3 eV, the lowest energy that is looked at, to 0.79 eV, ε₁ is negative for one polarisation and positive for another, and that is the widest of several such stretches. But to count as hyperbolic it has to be larger in size than ε₂ in both, and no such range is 0.05 eV wide. Within that stretch it comes nearest at 0.41 eV, where ε is 12 + 90i along a, 22 + 80i along b and −25 + 89i along c."]}, "run_times": {"this_property": ["r²SCAN single point with independent-particle optics (16 atoms, 252 k-points, 126-point k-mesh for the optics, 210 bands, k·p interpolation between the k-points): 2.9 min on 4 vCPUs (Intel Xeon)."]}}